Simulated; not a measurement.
{"series": "SiCl2OCH3* → SiClOCH3* + Cl*, on the clean faces of conductors", "what_changes": "the face", "about": "These values are gathered from the members' own records, and the series may have further members that aren't given here. A pair of members is compared in the methods that have both. The methods disagree on it if two put it in opposite orders, each by more than any stated margin, and it's otherwise too close to tell if one is within that margin. Signs are counted likewise. A percentage is null where the mean size is within the margin. Agreement between methods doesn't show that they're right.", "quantities": [{"quantity": "the reaction's energy, in eV", "methods_and_checks": ["Plane-wave PAW DFT. rev-vdW-DF2 made the structures and vibrations, from starts that learned potentials proposed, and r²SCAN+rVV10, optB88-vdW and RPBE are single points on those structures. optB88-vdW is close kin to rev-vdW-DF2, so their agreement shows little, and RPBE has no dispersion, so it binds large fragments too weakly. A star marks what is adsorbed. Each fragment is alone in its cell on a clean face, where a film that grows is crowded and rough. Energies are electronic, with no zero-point energy unless they say so. Against 9 binding energies of H, O and small molecules on Ru, Rh and Ir, derived from measurements, the mean absolute error was 0.33 eV (29% of the mean size) in rev-vdW-DF2, 0.49 (43%) in r²SCAN+rVV10, 0.33 (29%) in optB88-vdW and 0.29 (25%) in RPBE. In rev-vdW-DF2, all of them were too strong. RPBE's error is mostly that of NH₃ and two alkanes, which it binds too weakly or not at all. In rev-vdW-DF2, 7 differences between them of over 0.2 eV (0.61 on average) were 25% off, and 100% had the right sign. So rev-vdW-DF2 missed our pass mark (0.2 eV and 25%, with differences under 50% off and 85% right in sign). Trends between faces are barely tested. No measured case had a halogen, a precursor or a large ligand, or was on Mo or a compound."], "members": [{"member": "HfSi(210)", "rev-vdW-DF2": -0.16, "r²SCAN+rVV10": -0.1, "optB88-vdW": -0.17, "RPBE": -0.11}, {"member": "NbSi₂(10-12)", "rev-vdW-DF2": -0.15, "r²SCAN+rVV10": -0.13, "optB88-vdW": -0.09, "RPBE": 0.08}, {"member": "TaSi₂(10-12)", "rev-vdW-DF2": 0.03, "r²SCAN+rVV10": 0.05, "optB88-vdW": 0.15, "RPBE": 0.33}, {"member": "ZrSi₂(021)", "rev-vdW-DF2": -0.29, "r²SCAN+rVV10": -0.33, "optB88-vdW": -0.2, "RPBE": -0.36}], "agreement": {"margin": 0.05, "all methods but RPBE": {"on_each_member's_sign": {"agree": 3, "disagree": 0, "too_close_to_tell": 1}, "on_each_pair's_order": {"agree": 4, "disagree": 0, "too_close_to_tell": 2}}, "all methods": {"on_each_member's_sign": {"agree": 2, "disagree": 1, "too_close_to_tell": 1}, "on_each_pair's_order": {"agree": 4, "disagree": 0, "too_close_to_tell": 2}}, "r²SCAN+rVV10 against rev-vdW-DF2": {"on_each_member's_sign": {"agree": 3, "disagree": 0, "too_close_to_tell": 1}, "on_each_pair's_order": {"agree": 5, "disagree": 0, "too_close_to_tell": 1}, "mean_difference": 0.015, "mean_absolute_difference_as_percent_of_the_mean_size": 22.2, "mean_absolute_difference_in_changes_between_members_as_percent_of_their_mean_size": 30.9}, "optB88-vdW against rev-vdW-DF2": {"on_each_member's_sign": {"agree": 3, "disagree": 0, "too_close_to_tell": 1}, "on_each_pair's_order": {"agree": 4, "disagree": 0, "too_close_to_tell": 2}, "mean_difference": 0.065, "mean_absolute_difference_as_percent_of_the_mean_size": 44.4, "mean_absolute_difference_in_changes_between_members_as_percent_of_their_mean_size": 43.3}, "RPBE against rev-vdW-DF2": {"on_each_member's_sign": {"agree": 2, "disagree": 1, "too_close_to_tell": 1}, "on_each_pair's_order": {"agree": 5, "disagree": 0, "too_close_to_tell": 1}, "mean_difference": 0.128, "mean_absolute_difference_as_percent_of_the_mean_size": 103.2, "mean_absolute_difference_in_changes_between_members_as_percent_of_their_mean_size": 133.0}}}, {"quantity": "the barrier, as the rise from the reactants to the highest of them, the top and the products, in eV", "methods_and_checks": ["Plane-wave PAW DFT. rev-vdW-DF2 made the structures and vibrations, from starts that learned potentials proposed, and r²SCAN+rVV10, optB88-vdW and RPBE are single points on those structures. optB88-vdW is close kin to rev-vdW-DF2, so their agreement shows little, and RPBE has no dispersion, so it binds large fragments too weakly. A star marks what is adsorbed. Each fragment is alone in its cell on a clean face, where a film that grows is crowded and rough. Energies are electronic, with no zero-point energy unless they say so. Against 15 barriers of small molecules on Ru, Rh, Ir and NiAl, derived from measurements (three are those of functionals that match molecular beams, one of them RPBE), the mean absolute error was 0.41 eV (46% of the mean size) in rev-vdW-DF2, 0.50 (55%) in r²SCAN+rVV10, 0.35 (39%) in optB88-vdW and 0.16 (18%) in RPBE. On average rev-vdW-DF2 put the 7 from the gas 0.56 eV (77%) too low, the 5 splittings on the surface 0.29 eV (31%) too low and the 3 recombinations 0.28 eV (22%) too high. In rev-vdW-DF2, 29 differences between them of over 0.2 eV (0.87 on average) were 58% off, and 86% had the right sign. So rev-vdW-DF2 missed our pass mark (0.2 eV and 25%, with differences under 50% off and 85% right in sign). RPBE met it. Trends between faces are barely tested. No measured case had a halogen, a precursor or a large ligand, or was on Mo or a silicide."], "members": [{"member": "HfSi(210)", "rev-vdW-DF2": 0.05, "r²SCAN+rVV10": 0.09, "optB88-vdW": 0.03, "RPBE": 0.04}, {"member": "NbSi₂(10-12)", "note": "The top moves an atom of the slab by 1.41 Å, so it doesn't simply lie on the face as that was cut.", "rev-vdW-DF2": 0.41, "r²SCAN+rVV10": 0.52, "optB88-vdW": 0.39, "RPBE": 0.75}, {"member": "TaSi₂(10-12)", "note": "The top moves an atom of the slab by 1.39 Å, so it doesn't simply lie on the face as that was cut.", "rev-vdW-DF2": 0.42, "r²SCAN+rVV10": 0.53, "optB88-vdW": 0.41}, {"member": "ZrSi₂(021)", "r²SCAN+rVV10": 1.03, "optB88-vdW": 0.89, "RPBE": 1.02}]}]}